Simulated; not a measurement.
{"formula": "Sc2MgCo9", "space_group": "R-3m", "property": "plasma frequency and Fermi velocity", "method": {"name": "r²SCAN", "program": "The DFT code and BoltzTraP2 26.3.1", "known_error": "In our tests on 28 metals, its plasma frequencies missed the measured ones by 13% in the median and were mostly too high, most of all in the magnets Fe and FeSn, at 1.7 and 2.6 times the measured."}, "notes": ["BoltzTraP2 interpolated the bands from 1030 irreducible k-points. The sums over the Fermi surface are at 300 K, without spin–orbit coupling. The plasma frequency is Drude's, unscreened. All electrons are taken to have one mean free path λ, which isn't calculated. Correlations that make electrons heavier are left out.", "These are the figures of the magnetic order that is given, and can change much with that order.", "The remaining notes are on the crystal's structure and ground state.", "r²SCAN puts the magnetic metals Cr, Fe and Co too low in energy beside many of their compounds, so one that has been made can seem unstable, most of all where that element is among its competing phases.", "r²SCAN can give a metal moments that are too large, or that the real one lacks, and can choose the wrong order."], "structure": {"cell": {"a": 4.868, "c": 23.274}, "sites": [["Sc", "6c", 0, 0, 0.1404], ["Mg", "3a", 0, 0, 0], ["Co", "3b", 0, 0, 0.5], ["Co", "6c", 0, 0, 0.3339], ["Co", "18h", 0.1653, 0.8347, 0.2497]], "relaxed_in": "r²SCAN", "starting_structure": "a calculated one from the Alexandria database"}, "values": {"plasma_frequency_eV": 3.54, "rms_fermi_velocity_1e5_m_per_s": 2.81, "resistivity_times_mean_free_path_1e-16_ohm_m2": 15.3, "lowest_plasma_frequency_eV": 3.37, "highest_plasma_frequency_eV": 3.62, "resistivity_times_mean_free_path_along_best_axis_1e-16_ohm_m2": 14.1, "resistivity_times_mean_free_path_along_worst_axis_1e-16_ohm_m2": 18.2, "spin_polarisation_of_current_percent": 64}, "ground_state": {"method": "r²SCAN", "program": "dft", "energy_above_hull_meV_per_atom": 51, "magnetic_order": "ferromagnetic"}, "notes_on_the_results": {"notes": ["The plasma frequency is 3.62 eV in the ab plane and 3.37 along c, with a root mean square of 3.54.", "The resistivity times λ is 14.1 × 10⁻¹⁶ Ω m² in the ab plane and 18.2 along c, with a harmonic mean of 15.3.", "The mean plasma frequency is 3.21 eV for the majority spin and 1.51 eV for the minority spin, which add in squares. In these sums the two spins have 0.16 and 0.65 states per eV and atom, with root-mean-square velocities of 5.78 and 1.33 × 10⁵ m/s. With one relaxation time, the current's spin polarisation is 64%, in favour of the majority spin."]}, "run_times": {"this_property": ["r²SCAN single point with band energies, 10 runs (12 atoms, 675 k-points, spin-polarised): from 32 s (bands at 343 k-points) to 1.8 min (bands at 320 k-points) on 16 vCPUs (Intel Xeon), summing to 10 min.", "BoltzTraP2, band interpolation and Boltzmann transport, 4 runs (12 atoms, 19 bands): from 11 s (58 irreducible k-points) to 20 s (1,030 irreducible k-points) on 4 vCPUs (AMD EPYC), summing to 58 s.", "Together these used 2.8 vCPU-hours."]}}